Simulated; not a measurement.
{"material": "amorphous Ta₂O₅", "defect": "interstitial Au", "method": "These results are calculated by density functional theory, in the hybrid HSE06 unless a key names another functional. The film is modelled by 6 periodic cells, with no surface, which were chosen from 8 for a low energy and a wide gap. First the learned potential PET-MAD-S 1.6 quenched them from the melt at about 70 K/ps, with springs to keep hot anions from pairing. r²SCAN then aged each by keeping whichever of over 100 local disturbances lowered it, and r²SCAN+rVV10 relaxed it to zero stress. Plain r²SCAN then relaxed its atoms once more. Each site is a random hollow of a cell. The film only relaxes about the defect, and isn't melted or annealed with it, so an impurity that was there during growth may be bonded otherwise. The search can move the defect by a bond or more, and to another place at each charge. Our plane-wave PAW DFT code relaxed each charge at fixed volume and spin, first in r²SCAN (500 eV) from distorted starts and from the neighbouring charges' structures, and then in HSE06 (450 eV) from the best of those, at Γ. Spin–orbit coupling and zero-point motion are left out. Charged cells have Kumagai and Oba's correction, and vertical levels that of Gake et al., both in our own code, with the film's dielectric constants from perturbation theory in r²SCAN, at Γ in one to three of its cells.", "known_error": "In our tests, mostly on vacancies, H and main-group guests in oxides and nitrides, a site's thermodynamic level in HSE06 moved by 0.05 eV in VASP at the same structures (root mean square), by 0.2 in a cell four times as large, and by 0.2 with 60% more starts, which moved a mean of six sites by 0.1. Most hardly moved, and a few by 1 eV or more. Those starts moved HSE06's vertical levels by 0.4 eV, and formation energies in both HSE06 and r²SCAN by 0.2, apart from two sites in Si₃N₄. Where we compared them, HSE06's gaps of such cells lay from about 1.5 eV under measured ones (SiO₂ and AlN) to about 1 over (Nb₂O₅), so whether a level near an edge is in a real film's gap isn't settled.", "check_against_measurements": "In HSE06, eleven vertical levels in amorphous oxides were 0.9 eV from measured absorption, photoemission and detrapping energies (root mean square), which misses our bar of 0.6, though an absorption also has the attraction that these leave out. The error in a change was 1.2 eV, against 2.1 for predicting none. HSE06's thermodynamic levels in two silicate glasses failed against redox potentials in melts: under 80% of pairs were in order, and changes were worse than predicting none. A melt compensates each charge and these cells don't, and the errors follow the defect's charge, by about 1 eV for each unit.", "definitions": "A level is the Fermi level at which two relaxed charges are equal in energy, whatever barrier lies between them. A vertical level keeps the atoms of its first charge, and has no attraction between electron and hole. Each method's edges are its own highest filled and lowest empty levels of the same cell with nothing added. They can be tail states, and they and the film's own traps can lie on the miscoordinated atoms that a fast quench leaves. U is the level at which a charge gains an electron less that at which it loses one. It is given only at sites where every carrier is on or beside the defect, and the spin on the Au changes in both steps with no bond between anions made or broken, so its mean needn't be the difference of the mean levels. A carrier counts as spread if under about half of it lies in a sphere of 15 atoms' volume. So small a cell can't hold a shallow, hydrogen-like state. A state with no unpaired electron is spin-restricted. Each method has its own state of each charge, which is the lowest that it found, except that one with a spread carrier has to be 0.7 eV lower to count, and one with a carrier trapped elsewhere 0.5 eV. Charges that weren't tried can be lower, as the film itself can trap further carriers. A bond is any contact within 0.45 Å of the covalent radii's sum that no third atom bridges at over 80°. Formation energies have the Fermi level at the method's own valence edge, and exchange atoms with fcc Au. They leave out what the glass itself gained, where undoing the defect shows a gain. If the Au held all the change, its formal valence would be the charge. An atom's spin or share is that in its Voronoi cell.", "charges_tried": ["+3", "+2", "+1", "0", "−1"], "site": "3 of 6", "place_angstrom": [4.26, 11.3, 6.85], "the_host_cells_atoms_by_number_of_bonds_in_r2scan": {"O": {"2": 53, "3": 22}, "Ta": {"5": 11, "6": 16, "7": 3}}, "structure_before_relaxing_made_from_the_r2scan_host": {"lattice_angstrom": [[11.624, -0.407, 0.183], [-0.397, 11.579, -0.076], [0.184, -0.077, 10.814]], "positions_angstrom": {"O1": [2.91, 5.74, 5.23], "O2": [9.47, 3.87, 9.41], "O3": [9.46, 6.57, 5.04], "O4": [4.05, 11.35, 11.11], "O5": [1.87, 8.79, 4.01], "O6": [4.8, 4.68, 3.79], "O7": [8.58, 9.22, 6.25], "O8": [9.9, 10.97, 2.96], "O9": [0.18, 5.49, 5.6], "O10": [2.19, 9.93, 1.69], "O11": [-0.23, 8.32, 6.18], "O12": [9.39, 3.57, 1.46], "O13": [-0.16, 4.14, 3.32], "O14": [2.23, 11.22, 5.72], "O15": [3.24, 1.93, 1.43], "O16": [4.48, 6.99, 6.96], "O17": [4.44, 8.81, 9.88], "O18": [5.48, 8.97, 5.09], "O19": [1.56, 3.87, 1.14], "O20": [4.92, 6.21, 9.63], "O21": [5.24, 0.93, 8.6], "O22": [9.74, 9.31, 0.92], "O23": [8.48, 1.84, 3.33], "O24": [10.16, 2.31, 7.24], "O25": [7.59, 8.34, 3.46], "O26": [4.18, 1.59, 3.75], "O27": [10.09, -0.37, 7.92], "O28": [4.41, 3.44, 9.27], "O29": [1.49, 6.33, 2.96], "O30": [11.2, 1.51, 1.53], "O31": [-0.09, 6.08, 8.19], "O32": [5.13, 4.33, 6.66], "O33": [-0.27, 8.4, 2.58], "O34": [5.94, 2.55, 2.35], "O35": [7.23, 10.84, 2.43], "O36": [6.73, 3.68, 8.77], "O37": [1.76, 13.21, -1.05], "O38": [2.32, 7.27, 9.05], "O39": [6.88, 7.98, 7.79], "O40": [6.9, 8.16, 10.64], "O41": [7.65, 4.67, 3.51], "O42": [7.25, 4.02, 0.59], "O43": [9.58, 0.05, 10.85], "O44": [4.47, 10.83, 3.06], "O45": [11.07, 4.9, 0.4], "O46": [9.02, 6.4, 2.07], "O47": [0.69, 7.58, 11.17], "O48": [9.08, 4.74, 6.98], "O49": [2.39, 8.75, 6.8], "O50": [6.99, 10.84, 4.9], "O51": [8.37, 1.56, 9.04], "O52": [4.29, 4.05, 0.85], "O53": [3.9, 2.04, 6.41], "O54": [9.53, 7.35, 7.84], "O55": [-0.35, 10.74, 5.89], "O56": [5.95, 5.96, 11.87], "O57": [0.88, 0.93, 7.91], "O58": [3.18, -1.08, 8.9], "O59": [7.08, 11.04, 7.51], "O60": [3.07, 7.34, 1.13], "O61": [5.25, 8.53, 2.11], "O62": [0.72, -0.31, 0.19], "O63": [7.61, 5.75, 9.79], "O64": [0.04, 9.92, 8.49], "O65": [0.96, 2.04, 5.49], "O66": [4.92, 9.73, 7.63], "O67": [6.52, 6.42, 5.03], "O68": [2.02, 0.41, 3.39], "O69": [6.92, -0.78, 10.13], "O70": [1.96, 4.55, 9.61], "O71": [7.03, 2.34, 6.74], "O72": [9.84, 0.5, 5.37], "O73": [8.9, 9.35, 9.11], "O74": [9.72, 6.78, 10.38], "O75": [2.49, 3.43, 3.85], "Ta76": [10.29, 7.63, 1.27], "Ta77": [10.3, 11.22, 1.13], "Ta78": [0.98, 6.12, 9.67], "Ta79": [8.75, 0.09, 3.91], "Ta80": [5.81, 4.73, 10.26], "Ta81": [4.82, 5.68, 5.52], "Ta82": [10.14, 9.24, 7.38], "Ta83": [10.43, 6.03, 6.7], "Ta84": [1.26, 9.54, 5.57], "Ta85": [11.37, 3.35, 1.74], "Ta86": [1.44, 5.05, 4.26], "Ta87": [9.15, 4.9, 10.83], "Ta88": [5.32, 2.56, 7.62], "Ta89": [5.12, -0.74, 9.55], "Ta90": [1.64, 8.18, 2.1], "Ta91": [2.95, 3.08, 10.59], "Ta92": [7.98, 7.63, 9.27], "Ta93": [4.91, 7.6, 0.51], "Ta94": [6.03, 9.7, 3.36], "Ta95": [8.53, -0.27, 9.2], "Ta96": [7.65, 3.27, 2.39], "Ta97": [1.54, -0.26, 9.19], "Ta98": [6.67, 9.5, 6.53], "Ta99": [4.18, 3.25, 2.73], "Ta100": [2.67, 1.37, 5.02], "Ta101": [3.47, 0.06, 2.2], "Ta102": [11.16, 0.83, 6.7], "Ta103": [8.04, 6.6, 3.88], "Ta104": [8.47, 3.08, 7.84], "Ta105": [3.69, 8.22, 8.07], "Au106": [4.26, 11.3, 6.85]}}, "gap_in_hse06_ev": 4.79, "gap_in_r2scan_ev": 3.71, "levels": [{"charges": "+3/+2", "above_valence_edge_in_hse06_ev": 2.07, "below_conduction_edge_in_hse06_ev": 2.73, "above_valence_edge_in_r2scan_ev": 1.37}, {"charges": "+2/+1", "above_valence_edge_in_hse06_ev": 1.73, "below_conduction_edge_in_hse06_ev": 3.07, "above_valence_edge_in_r2scan_ev": 1.06}, {"charges": "+1/0", "above_valence_edge_in_hse06_ev": 4.18, "below_conduction_edge_in_hse06_ev": 0.61, "above_valence_edge_in_r2scan_ev": 3.23}, {"charges": "0/−1", "above_valence_edge_in_hse06_ev": 2.85, "below_conduction_edge_in_hse06_ev": 1.94, "above_valence_edge_in_r2scan_ev": 1.97}, {"charges": "+3/+1", "above_valence_edge_in_hse06_ev": 1.9, "below_conduction_edge_in_hse06_ev": 2.9, "above_valence_edge_in_r2scan_ev": 1.21}, {"charges": "+1/−1", "above_valence_edge_in_hse06_ev": 3.52, "below_conduction_edge_in_hse06_ev": 1.28, "above_valence_edge_in_r2scan_ev": 2.6}], "vertical_levels": [{"from_charge": "+3", "to_charge": "+2", "above_valence_edge_in_hse06_ev": 3.59, "below_conduction_edge_in_hse06_ev": 1.21}, {"from_charge": "+2", "to_charge": "+3", "above_valence_edge_in_hse06_ev": 0.51, "below_conduction_edge_in_hse06_ev": 4.29}, {"from_charge": "+2", "to_charge": "+1", "above_valence_edge_in_hse06_ev": 3.38, "below_conduction_edge_in_hse06_ev": 1.41}, {"from_charge": "+1", "to_charge": "+2", "above_valence_edge_in_hse06_ev": 0.42, "below_conduction_edge_in_hse06_ev": 4.37}, {"from_charge": "0", "to_charge": "+1", "above_valence_edge_in_hse06_ev": 1.96, "below_conduction_edge_in_hse06_ev": 2.83}, {"from_charge": "0", "to_charge": "−1", "above_valence_edge_in_hse06_ev": 3.93, "below_conduction_edge_in_hse06_ev": 0.86}, {"from_charge": "−1", "to_charge": "0", "above_valence_edge_in_hse06_ev": 1.81, "below_conduction_edge_in_hse06_ev": 2.98}], "u_by_charge_in_hse06_ev": {"+2": -0.34, "+1": 2.45, "0": -1.33}, "states_in_hse06": [{"charge": "+3", "unpaired_electrons": 0, "carriers": "on or beside the defect", "lowest_of_the_charges_tried_at_fermi_levels": "below 1.90 eV", "formation_energy_in_r2scan_ev": -2.62, "correction_included_in_hse06_ev": 1.42, "bonds_of_the_added_Au": "O at 1.95, O at 2.00, O at 2.02, O at 2.04 Å", "unpaired_electrons_tried_in_either_method": [0, 2], "starts": {"HSE06": 1, "r²SCAN": 17}, "largest_force_ev_per_angstrom": 0.015, "relaxed_positions_of_atoms_that_moved_over_0.15_angstrom": {"O7": [8.71, 9.22, 6.15], "O14": [2.4, 11.23, 5.7], "O17": [4.56, 8.87, 9.62], "O35": [7.26, 11.0, 2.33], "O44": [4.33, 10.67, 3.38], "O59": [7.04, 10.88, 7.52], "O60": [3.12, 7.48, 1.07], "O61": [5.28, 8.88, 1.77], "O66": [4.68, 9.78, 7.23], "Ta94": [6.23, 9.71, 3.12], "Ta98": [6.88, 9.44, 6.45], "Ta100": [2.69, 1.54, 5.03], "Au106": [4.17, 10.29, 5.37]}}, {"charge": "+2", "unpaired_electrons": 1, "carriers": "on or beside the defect", "formation_energy_in_r2scan_ev": -1.25, "correction_included_in_hse06_ev": 0.84, "bonds_of_the_added_Au": "O at 2.05, O at 2.07, O at 2.25, O at 2.32 Å", "atoms_with_most_spin": [{"atom": "Au106", "spin": 0.51}, {"atom": "O66", "spin": 0.16, "from_the_added_atom_angstrom": 2.2, "bonds": "Ta at 2.05, Au at 2.25, Ta at 2.26, Ta at 2.30 Å"}, {"atom": "O18", "spin": 0.12, "from_the_added_atom_angstrom": 2.0, "bonds": "Ta at 2.01, Au at 2.05, Ta at 2.07 Å"}, {"atom": "O44", "spin": 0.12, "from_the_added_atom_angstrom": 2.3, "bonds": "Ta at 1.91, Ta at 2.05, Au at 2.32 Å"}], "unpaired_electrons_tried_in_either_method": [1], "starts": {"HSE06": 1, "r²SCAN": 14}, "largest_force_ev_per_angstrom": 0.03, "relaxed_positions_of_atoms_that_moved_over_0.15_angstrom": {"O61": [5.3, 8.69, 1.93], "O66": [4.81, 9.76, 7.47], "Ta94": [6.22, 9.71, 3.19], "Ta98": [6.83, 9.46, 6.49], "Au106": [4.1, 10.41, 5.44]}}, {"charge": "+1", "unpaired_electrons": 0, "carriers": "on or beside the defect", "lowest_of_the_charges_tried_at_fermi_levels": "above 1.90 eV and below 3.52 eV", "formation_energy_in_r2scan_ev": -0.19, "correction_included_in_hse06_ev": 0.36, "bonds_of_the_added_Au": "O at 2.09, O at 2.10 Å", "unpaired_electrons_tried_in_either_method": [0, 2], "starts": {"HSE06": 1, "r²SCAN": 18}, "largest_force_ev_per_angstrom": 0.037, "relaxed_positions_of_atoms_that_moved_over_0.15_angstrom": {"O26": [4.13, 1.54, 3.61], "O50": [6.84, 10.97, 4.94], "O53": [4.1, 1.86, 6.25], "O71": [7.15, 2.46, 6.78], "Ta100": [2.6, 1.34, 4.88], "Au106": [5.22, 12.15, 5.49]}}, {"charge": "0", "unpaired_electrons": 1, "carriers": "on or beside the defect", "formation_energy_in_r2scan_ev": 3.04, "bonds_of_the_added_Au": "Ta at 2.90, Ta at 2.93 Å", "atoms_with_most_spin": [{"atom": "Au106", "spin": 0.45}], "unpaired_electrons_tried_in_either_method": [1], "starts": {"HSE06": 2, "r²SCAN": 15}, "largest_force_ev_per_angstrom": 0.034, "relaxed_positions_of_atoms_that_moved_over_0.15_angstrom": {"O1": [2.94, 5.84, 5.08], "O4": [4.17, 11.26, 11.34], "O6": [4.84, 4.49, 3.96], "O8": [10.02, 10.91, 2.83], "O10": [2.02, 10.13, 1.82], "O14": [1.99, 11.32, 6.66], "O15": [3.15, 1.79, 1.53], "O19": [1.41, 3.68, 1.04], "O23": [8.47, 1.75, 3.17], "O26": [3.79, 1.59, 3.89], "O27": [10.04, -0.36, 7.75], "O29": [1.34, 6.39, 2.79], "O34": [5.86, 2.44, 2.48], "O35": [7.36, 10.74, 2.33], "O37": [1.94, 13.16, -1.15], "O44": [4.65, 10.93, 3.1], "O50": [7.16, 10.79, 4.81], "O53": [3.63, 2.3, 6.82], "O57": [0.64, 1.19, 8.04], "O58": [3.23, -1.16, 9.02], "O60": [3.06, 7.55, 1.18], "O62": [0.69, -0.2, -0.09], "O64": [0.05, 10.01, 8.35], "O65": [1.06, 1.93, 5.46], "O68": [2.43, -0.38, 4.28], "O71": [7.05, 2.51, 6.75], "O72": [9.91, 0.64, 5.21], "O75": [2.39, 3.73, 3.56], "Ta77": [10.33, 11.22, 0.96], "Ta79": [8.89, 0.04, 3.78], "Ta84": [1.29, 9.74, 5.48], "Ta86": [1.4, 5.21, 4.16], "Ta89": [5.07, -0.73, 9.69], "Ta94": [6.18, 9.64, 3.29], "Ta97": [1.59, -0.18, 8.93], "Ta100": [2.77, 1.19, 5.56], "Ta101": [3.52, 0.02, 2.4], "Au106": [5.21, 12.08, 5.68]}}, {"charge": "−1", "unpaired_electrons": 0, "carriers": "on or beside the defect", "lowest_of_the_charges_tried_at_fermi_levels": "above 3.52 eV", "formation_energy_in_r2scan_ev": 5.01, "correction_included_in_hse06_ev": -0.27, "bonds_of_the_added_Au": "Ta at 2.69, Ta at 2.72 Å", "unpaired_electrons_tried_in_either_method": [0], "starts": {"HSE06": 1, "r²SCAN": 14}, "largest_force_ev_per_angstrom": 0.031, "relaxed_positions_of_atoms_that_moved_over_0.15_angstrom": {"O1": [2.93, 5.84, 5.06], "O4": [4.18, 11.24, 11.37], "O5": [1.84, 8.62, 4.04], "O6": [4.83, 4.47, 3.96], "O8": [10.0, 10.91, 2.85], "O10": [1.99, 10.16, 1.87], "O14": [1.98, 11.34, 6.76], "O19": [1.38, 3.65, 1.0], "O21": [5.24, 0.98, 8.81], "O24": [10.18, 2.41, 7.12], "O26": [3.64, 1.6, 3.81], "O27": [10.04, -0.37, 7.74], "O29": [1.29, 6.4, 2.77], "O30": [11.04, 1.48, 1.56], "O33": [-0.34, 8.54, 2.56], "O34": [5.84, 2.43, 2.48], "O35": [7.36, 10.76, 2.35], "O37": [1.92, 13.15, -1.17], "O44": [4.66, 10.95, 3.1], "O48": [9.14, 4.85, 7.06], "O50": [7.16, 10.81, 4.82], "O53": [3.5, 2.37, 6.98], "O57": [0.59, 1.17, 8.1], "O58": [3.23, -1.17, 9.07], "O60": [3.07, 7.58, 1.23], "O62": [0.68, -0.22, -0.06], "O65": [1.13, 1.9, 5.5], "O68": [2.51, -0.45, 4.38], "O71": [7.13, 2.57, 6.72], "O72": [9.94, 0.63, 5.22], "O75": [2.38, 3.79, 3.48], "Ta77": [10.32, 11.21, 0.98], "Ta79": [8.9, 0.06, 3.81], "Ta84": [1.32, 9.75, 5.51], "Ta86": [1.38, 5.23, 4.14], "Ta89": [5.09, -0.72, 9.7], "Ta90": [1.58, 8.3, 2.19], "Ta94": [6.18, 9.67, 3.3], "Ta97": [1.59, -0.2, 8.94], "Ta100": [2.92, 1.16, 5.67], "Ta101": [3.53, 0.04, 2.4], "Au106": [5.16, 12.21, 5.67]}}]}